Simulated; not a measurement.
{"formula": "Cs2Se2S", "space_group": "Cmc2_1", "property": "orbital make-up of the electronic states", "method": {"name": "r²SCAN+rVV10, with Löwdin's projections of the states", "program": "our DFT code", "known_error": "In our tests on 61 crystals, our DFT code and VASP agreed within 0.05 eV on a centre and 1 point on a share nine times in ten, but another choice of orbitals often changes a share by 10 to 60% of itself, and typically moves a centre by 0.1 eV, or by 0.3 for an early metal's d and 0.7 for a metal's p."}, "notes": ["Our DFT code projects the states on free atoms' orbitals, made orthogonal by Löwdin's method, and our own script averages over energy, so counts and shares are approximate.", "A shell's centre is the mean energy of the middle 80% of its filled states, over all its element's atoms, and its marks are the means around their 10% and 90% points. Its count includes its share of the bonds, so a formally empty shell has one too.", "Energies are from the valence-band top, and states are counted down to −17 eV. A shell may have gaps between its marks, so its centre is a mean and needn't be a level. Weight in a distant band can pull a mark far out, and the centre too.", "The shares of the highest filled and the lowest empty state are means over any states that are degenerate with them. Those within 0.3 eV can differ, since a flatter band nearby can outweigh that state.", "The rest of the states lies in shells that aren't named, such as most elements' outer s, or in no orbital, as between the atoms. Most metals' empty p shells aren't projected on, so their neighbours' counts and shares take in part of that weight.", "The empty d shell of Cs isn't projected on, so the other atoms' shares take in part of that weight.", "These states are calculated without spin–orbit coupling, which would split Cs 5p and Se 4p.", "The remaining notes are on the crystal's structure and ground state.", "The gap in r²SCAN+rVV10 is typically 20 to 30% too narrow, by our tests."], "values": {"filled_shells": {"Cs 5p": {"electrons_per_atom": 6.0, "centre_eV": -8.38, "lower_mark_eV": -8.7, "upper_mark_eV": -8.1}, "Se 4p": {"electrons_per_atom": 4.7, "centre_eV": -1.8, "lower_mark_eV": -5.4, "upper_mark_eV": -0.3}, "S 3p": {"electrons_per_atom": 4.3, "centre_eV": -3.51, "lower_mark_eV": -7.9, "upper_mark_eV": -0.3}}, "shares_within_0.3_eV_of_the_valence_band_top_percent": {"Se 4p": 61, "S 3p": 32, "the rest": 6}, "shares_within_0.3_eV_of_the_conduction_band_bottom_percent": {"Se 4p": 46, "S 3p": 27, "the rest": 27}, "shares_of_the_highest_filled_state_percent": {"Se 4p": 64, "S 3p": 31, "the rest": 4}, "shares_of_the_lowest_empty_state_percent": {"Se 4p": 42, "S 3p": 26, "the rest": 31}}, "structure": {"cell": {"a": 7.807, "b": 11.715, "c": 8.003}, "sites": [["Cs", "4a", 0, 0.0878, 0], ["Cs", "4a", 0, 0.3993, 0.2548], ["Se", "8b", 0.233, 0.3419, 0.8638], ["S", "4a", 0, 0.3055, 0.7079]], "relaxed_in": "r²SCAN+rVV10", "starting_structure": "a calculated one, made by putting other elements into a structure from the Materials Project or the Crystallography Open Database and relaxing it with the learned potential PET-OMat"}, "ground_state": {"method": "r²SCAN+rVV10", "program": "our DFT code", "energy_above_hull_meV_per_atom": 32, "magnetic_order": "none"}, "notes_on_the_results": {"notes": ["The highest energy at which Cs 5p holds most of the states is −7.97 eV, and the next band begins 3.10 eV above that."]}, "run_times": {"this_property": ["Our DFT code, r²SCAN+rVV10 single point with density of states (10 atoms, 48 k-points, 567-point k-mesh for the density of states): 46 s on 16 vCPUs (Intel Xeon)."]}}